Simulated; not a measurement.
{"formula": "ZrOF2", "space_group": "Pnna", "property": "Bader charges", "method": {"name": "r²SCAN, with Bader's analysis of the density", "program": "our DFT code", "known_error": "In our tests on over 100 crystals, our DFT code's and VASP's mean charges of an element differed by 0.01 e in the median, and by about 0.3 e at most, in perchlorates, where our DFT code's match a calculation with all the electrons."}, "notes": ["A Bader charge is not an oxidation state: in a salt it's usually smaller, and in an alloy it also counts how the atoms share the space.", "Our own script averages the atoms' charges, and gives any maximum of the density on a bond between two like atoms of a non-metal or metalloid to those atoms.", "The remaining notes are on the crystal's structure and ground state.", "The gap of a halide in r²SCAN is typically 25 to 35% too narrow, by our tests."], "structure": {"cell": {"a": 5.49, "b": 5.653, "c": 9.247}, "sites": [["Zr", "4c", 0.25, 0, 0.1181], ["O", "4d", 0.1539, 0.25, 0.25], ["F", "8e", 0.0732, 0.173, 0.9324]], "relaxed_in": "r²SCAN", "starting_structure": "a calculated one from the Alexandria database"}, "values": {"mean_charges_e": {"Zr": 2.76, "O": -1.23, "F": -0.76}, "mean_basin_volumes_Å3": {"Zr": 10.7, "O": 19.8, "F": 16.5}}, "ground_state": {"method": "r²SCAN", "program": "our DFT code", "energy_above_hull_meV_per_atom": 123, "magnetic_order": "none"}, "notes_on_the_results": {"notes": ["The basins leave out 12% of the cell, where the density is under 0.001 electrons per bohr³.", "The remaining notes are on the crystal's structure and ground state.", "Another structure of this formula, one from OQMD in space group Pca2_1, lies 78 meV per atom below the crystal."]}, "run_times": {"this_property": ["Our DFT code, r²SCAN single point with Bader charges (16 atoms, 150 k-points): 21 s on 4 vCPUs (AMD EPYC)."]}}